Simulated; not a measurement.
{"formula": "NaClO3", "space_group": "P2_13", "property": "the electronic and static permittivities, Born charges and optical vibrations at Γ", "method": {"name": "the dielectric response, starting from the crystal as relaxed in r²SCAN+D3", "program": "our DFT code", "run_in": "r²SCAN+D3", "as_run": ["Our DFT code calculated the response to a field and the vibrations at Γ by perturbation theory in r²SCAN+D3, for the relaxed crystal."], "by_quantity": ["birefringence: r²SCAN+D3, of the electrons alone, at long wavelengths; in size", "refractive index: r²SCAN+D3, of the electrons alone, at long wavelengths"], "in_general": "Perturbation theory gives the electronic permittivity and, except in most magnets, the Born charges. Where it can't take the ground state's functional, another stands in. Harmonic vibrations give the ions' part. Against measurements, r²SCAN's electronic permittivity was typically 5% off (HSE06's 2%), at worst 31% high or 66% low, and the top frequency 3%. Across 120 crystals, r²SCAN's static permittivity was typically 4% off below 20, and 21% above. Our DFT code gives the electrons' response and force constants. A repeat uses VASP. Our own scripts take slopes where runs give only forces or Berry phases, impose symmetry and sum rules, find the modes, and apply Gonze and Lee's formulas."}, "notes": ["Our DFT code calculated the response to a field and the vibrations at Γ by perturbation theory in r²SCAN+D3, for the relaxed crystal."], "structure": {"cell": {"a": 6.488}, "sites": [["Na", "4a", 0.0697, 0.0697, 0.0697], ["Cl", "4a", 0.4144, 0.4144, 0.4144], ["O", "12b", 0.0006, 0.2009, 0.4059]], "relaxed_in": "r²SCAN+D3", "starting_structure": "a measured one from the Crystallography Open Database"}, "values": {"electronic_permittivity": 2.35, "static_permittivity": 5.0, "refractive_index": 1.534, "birefringence": 0, "lowest_optical_vibration_at_Γ_in_cm⁻¹": 71, "highest_vibration_at_Γ_without_the_longitudinal_shift_in_cm⁻¹": 995, "highest_vibration_at_Γ_with_the_longitudinal_shift_in_cm⁻¹": 1040}, "notes_on_the_results": {"notes": ["Electronic permittivity ε∞, with the ions held: 2.35. Well below the gap and above the vibrations, the mean gives a refractive index of 1.534.", "Born charges in e, as means over directions: Na +1.14, Cl +2.28 (principal values +1.35, +2.75 and +2.75), O −1.14 (principal values −2.02, −0.75 and −0.66).", "Static permittivity, with the ions free and the cell held: 4.99. Of the 2.63 that the ions add to the mean, 0.95 comes from the vibration at 159 cm⁻¹ (kinetic energy 46% O and 44% Na), 0.58 from that at 81 cm⁻¹ (54% O, 28% Na and 18% Cl) and 0.33 from that at 229 cm⁻¹ (50% Na and 41% O). The polar vibrations' mean frequency, weighted by what each adds and taken over inverse squares, is 136 cm⁻¹.", "Optical vibrations at Γ, without the longitudinal shift, run from 71 to 995 cm⁻¹, and number 57. The lowest one's kinetic energy is 49% O, 28% Cl and 23% Na, and the highest one's 63% O and 37% Cl. With the field that a long polar wave brings, the highest frequency in any direction is 1040 cm⁻¹."]}, "run_times": {"this_calculation": ["Our DFT code, r²SCAN+D3 DFPT Γ-point phonons, permittivity and Born charges with their ground state (20 atoms, 32 k-points): 77 s on 16 vCPUs (AMD EPYC)."]}}